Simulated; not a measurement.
{"formula": "Au9In4", "space_group": "P-43m", "property": "orbital make-up of the electronic states", "method": {"name": "r²SCAN, with Löwdin's projections of the states", "program": "our DFT code", "known_error": "In our tests on 61 crystals, our DFT code and VASP agreed within 0.05 eV on a centre and 1 point on a share nine times in ten, but another choice of orbitals often changes a share by 10 to 60% of itself, and typically moves a centre by 0.1 eV, or by 0.3 for an early metal's d and 0.7 for a metal's p."}, "notes": ["Our DFT code projects the states on free atoms' orbitals, made orthogonal by Löwdin's method, and our own script averages over energy, so counts and shares are approximate.", "A shell's centre is the mean energy of the middle 80% of its filled states, over all its element's atoms, and its marks are the means around their 10% and 90% points. Its count includes its share of the bonds, so a formally empty shell has one too.", "Energies are from the Fermi level, and states are counted down to −12 eV, or −17 for In 5s and In 5p. A shell may have gaps between its marks, so its centre is a mean and needn't be a level. Weight in a distant band can pull a mark far out, and the centre too.", "Densities of states are of both spins, and are converged to about 5%, except beside narrow peaks and in dips. Those at the Fermi level are averaged over about 0.1 eV, so beside a steep edge they take in its tail.", "The rest of the states lies in shells that aren't named, such as most elements' outer s, or in no orbital, as between the atoms. Most metals' empty p shells aren't projected on, so their neighbours' counts and shares take in part of that weight.", "These states are calculated without spin–orbit coupling, which would split Au 5d and In 5p."], "values": {"filled_shells": {"Au 5d": {"electrons_per_atom": 9.7, "centre_eV": -4.88, "lower_mark_eV": -6.5, "upper_mark_eV": -3.2}, "In 5s": {"electrons_per_atom": 1.3, "centre_eV": -6.13, "lower_mark_eV": -9.2, "upper_mark_eV": -1.1}, "In 5p": {"electrons_per_atom": 2.3, "centre_eV": -4.18, "lower_mark_eV": -7.9, "upper_mark_eV": -0.7}}, "states_at_the_fermi_level_per_eV_per_atom": 0.13, "mean_states_per_eV_per_atom_in_ranges_from_the_fermi_level": {"−1.5 to 0 eV": 0.29, "−0.3 to 0 eV": 0.19, "0 to 0.3 eV": 0.18, "0 to 1.5 eV": 0.32}, "shares_at_the_fermi_level_percent": {"In 5p": 39, "Au 5d": 20, "In 5s": 13, "the rest": 27}, "states_at_the_fermi_level_per_eV_per_atom_of_its_element": {"Au 5d": 0.038, "In 5s": 0.055, "In 5p": 0.17}}, "structure": {"cell": {"a": 9.945}, "sites": [["Au", "4e", 0.1086, 0.1086, 0.1086], ["Au", "4e", 0.3429, 0.3429, 0.3429], ["Au", "4e", 0.8187, 0.8187, 0.8187], ["Au", "6f", 0.3576, 0, 0], ["Au", "6g", 0.1384, 0.5, 0.5], ["Au", "12i", 0.1819, 0.1819, 0.5244], ["In", "4e", 0.6319, 0.6319, 0.6319], ["In", "12i", 0.3086, 0.3086, 0.0365]], "relaxed_in": "r²SCAN", "starting_structure": "a measured one from the Crystallography Open Database"}, "ground_state": {"method": "r²SCAN", "program": "our DFT code", "energy_above_hull_meV_per_atom": 23, "magnetic_order": "none"}, "notes_on_the_results": {"notes": ["Within 1.5 eV of the Fermi level the density of states, per eV and atom and averaged over about 0.1 eV, is highest (0.47) at +1.00 eV. Within 1.5 eV of the Fermi level it is lowest (0.13) at the Fermi level."]}, "run_times": {"this_property": ["Our DFT code, r²SCAN single point with density of states (52 atoms, 4×4×4 k-mesh, 7×7×7 k-mesh for the density of states): 9.4 min on 16 vCPUs (Intel Xeon)."]}}